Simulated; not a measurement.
{"formula": "Mg2GaVN4", "space_group": "Pmn2_1", "property": "orbital make-up of the electronic states", "method": {"name": "r²SCAN, with Löwdin's projections of the states", "program": "our DFT code", "known_error": "In our tests on 61 crystals, our DFT code and VASP agreed within 0.05 eV on a centre and 1 point on a share nine times in ten, but another choice of orbitals often changes a share by 10 to 60% of itself, and typically moves a centre by 0.1 eV, or by 0.3 for an early metal's d and 0.7 for a metal's p."}, "notes": ["Our DFT code projects the states on free atoms' orbitals, made orthogonal by Löwdin's method, and our own script averages over energy, so counts and shares are approximate.", "A shell's centre is the mean energy of the middle 80% of its filled states, over all its element's atoms, and its marks are the means around their 10% and 90% points. Its count includes its share of the bonds, so a formally empty shell has one too.", "What a shell has below the lowest energy that is counted, as in the 2s bands of N, O and F, is left out, so its count can be short.", "Energies are from the valence-band top, and states are counted down to −12 eV, or −17 for Ga 4s. A shell may have gaps between its marks, so its centre is a mean and needn't be a level. Weight in a distant band can pull a mark far out, and the centre too.", "The shares of the highest filled and the lowest empty state are means over any states that are degenerate with them. Those within 0.3 eV can differ, since a flatter band nearby can outweigh that state.", "The rest of the states lies in shells that aren't named, such as most elements' outer s, or in no orbital, as between the atoms. Most metals' empty p shells aren't projected on, so their neighbours' counts and shares take in part of that weight.", "The remaining notes are on the crystal's structure and ground state.", "The gap in r²SCAN is typically 20 to 30% too narrow, by our tests."], "structure": {"cell": {"a": 6.43, "b": 5.715, "c": 5.151}, "sites": [["Mg", "4b", 0.2495, 0.1711, 0], ["Ga", "2a", 0, 0.3408, 0.4946], ["V", "2a", 0, 0.6642, 0.9921], ["N", "2a", 0, 0.3711, 0.1166], ["N", "2a", 0, 0.6503, 0.6464], ["N", "4b", 0.2395, 0.8167, 0.0913]], "relaxed_in": "r²SCAN", "starting_structure": "a calculated one from the Alexandria database"}, "values": {"filled_shells": {"Ga 4s": {"electrons_per_atom": 0.8, "centre_eV": -8.14, "lower_mark_eV": -14.4, "upper_mark_eV": -4.1}, "Ga 4p": {"electrons_per_atom": 0.9, "centre_eV": -3.24, "lower_mark_eV": -4.2, "upper_mark_eV": -1.4}, "V 3d": {"electrons_per_atom": 3.1, "centre_eV": -2.7, "lower_mark_eV": -4.4, "upper_mark_eV": -1.3}, "N 2p": {"electrons_per_atom": 4.4, "centre_eV": -2.08, "lower_mark_eV": -4.3, "upper_mark_eV": -0.5}}, "shares_within_0.3_eV_of_the_valence_band_top_percent": {"N 2p": 95, "V 3d": 1, "the rest": 3}, "shares_within_0.3_eV_of_the_conduction_band_bottom_percent": {"V 3d": 70, "N 2p": 16, "Ga 4s": 4, "Ga 4p": 3, "the rest": 7}, "shares_of_the_highest_filled_state_percent": {"N 2p": 97, "the rest": 3}, "shares_of_the_lowest_empty_state_percent": {"V 3d": 65, "N 2p": 16, "Ga 4s": 6, "Ga 4p": 1, "the rest": 13}}, "ground_state": {"method": "r²SCAN", "program": "our DFT code", "energy_above_hull_meV_per_atom": 31, "magnetic_order": "none"}, "run_times": {"this_property": ["Our DFT code, r²SCAN single point with density of states (16 atoms, 100 k-points, 990-point k-mesh for the density of states): 38 s on 16 vCPUs (AMD EPYC)."]}}